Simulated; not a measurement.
{"formula": "LiNiCoF6", "space_group": "P4_2nm", "property": "magnetic ground state among collinear orders", "method": {"name": "r²SCAN+U (U = 2.4 eV on Ni and 2.3 eV on Co)", "program": "dft", "known_error": "On oxides and halides with a U in our tests, it told rightly whether a magnet has a net moment or is an antiferromagnet in 158 of 184, missed measured ordered moments by 0.3 μB on average, and gave an order to 10 of 11 that really have none. Its competing phases and elements may have used any of our builds. Put on one zero, their energies agreed within 0.13 meV per atom in nine of ten, but about one magnetic run in fifty ended in another state."}, "notes": ["The moments are spins alone, and a site's is that within a sphere whose radius is about 0.4 of its atom's shortest bond.", "A label such as F1 counts that element's sites, in the structure's order.", "In our tests on five chlorides and bromides, the gap in r²SCAN with a U was up to 1.5 eV too narrow. We have tested no fluoride, whose gap may be several eV too narrow."], "caution": "Some of these results are doubtful; see the notes after them.", "values": {"magnetic_order": "antiferromagnetic", "kind_of_order_is_decided_in_this_method": true, "net_moment_μB_per_formula_unit": 0.0, "site_moments_μB": {"Ni": [1.72, -1.72], "Co": [3.13, -3.13], "F1": [0.12, -0.12], "F2": [0.06, -0.06], "F3": [0.1, -0.1]}, "list_of_orders": [{"order": "the ground state's order (spins opposed in none of the Co–Ni pairs at 3.03 Å, all at 3.58 Å and none of the Ni–Ni pairs at 4.59 Å)", "energy_meV_per_magnetic_atom": -35}, {"order": "Co opposed to Ni (spins opposed in all of the Co–Ni pairs at 3.03 Å, all at 3.58 Å and none of the Ni–Ni pairs at 4.59 Å)", "energy_meV_per_magnetic_atom": -32}, {"order": "spins opposed in none of the Co–Ni pairs at 3.03 Å, half at 3.58 Å and all of the Ni–Ni pairs at 4.59 Å", "energy_meV_per_magnetic_atom": -25}, {"order": "parallel spins", "energy_meV_per_magnetic_atom": 0}]}, "structure": {"cell": {"a": 4.588, "c": 9.087}, "sites": [["Li", "2a", 0, 0, 0], ["Ni", "2a", 0, 0, 0.3365], ["Co", "2a", 0, 0, 0.6698], ["F", "4c", 0.1956, 0.1956, 0.5077], ["F", "4c", 0.1964, 0.1964, 0.8309], ["F", "4c", 0.2099, 0.2099, 0.172]], "relaxed_in": "r²SCAN+U (U = 2.4 eV on Ni and 2.3 eV on Co)", "starting_structure": "a calculated one from the Materials Project"}, "ground_state": {"method": "r²SCAN+U", "program": "dft", "energy_above_hull_meV_per_atom": 0}, "notes_on_the_results": {"notes": ["By their coarse meshes of k-points, the list's energies can be several meV off.", "Spins are parallel out to 3.03 Å, and opposed in all of the Co–Ni pairs at 3.58 Å and in none of the Co–Co pairs at 4.59 Å. The spins form alternating (100) layers, 2.3 Å apart.", "This is the lowest state found from 16 collinear starts. The list's distances and energies, per Ni or Co atom, are from rougher runs with fewer k-points, on the structure relaxed from parallel spins. With the two compared states relaxed and with the full k-points, this state lies 36 meV per Ni or Co atom below parallel spins. The list leaves out further states, from −21 up.", "The electrons with a U may settle in several states, and this is the lowest that a search found in this cell."]}}